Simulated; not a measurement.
{"material": "amorphous SiO₂/largely crystalline HfO₂ with an oxide layer of 75% Dy and 25% Ge", "family": "dipole layers between amorphous silica and largely crystalline hafnia", "design": {"dopant": "Ge", "codopant": "Dy", "share": 75}, "added_cations_1e14_per_cm2": {"Dy": 5.44, "Ge": 1.81}, "method": "Learned potentials made this structure. NEP89 quenched the two films, and PET-MAD relaxed them, and then, with every mass set to 25 u, melted the middle of the stack at 5000 K, held it at 3200 K for 4.5 ps, cooled it to 1400 K in 9 ps and then to 100 K, and relaxed it. r²SCAN in our DFT code at 500 eV (PAW, Γ point, dipole correction) then relaxed it for up to 12 steps, towards 0.12 eV/Å. Atoms tagged 0 stayed where the potentials put them, and those tagged 2 moved as one body. The undoped stacks' and crystalline oxides' values were calculated beforehand in our DFT code, with the same PAW files. A threshold shift is the vacuum step of a blank, which is the same stack with a layer of HfO₂, less this stack's. The learned potential is poor for open 4f shells, so it melted Y in place of Dy, and only the DFT relaxation tells the two apart. There Dy is trivalent, with its 4f electrons held in the core, so their levels are left out of the gap.", "check_against_measurements": "This method missed its check: for six elements, differences between mean shifts were 0.32 V off, where 0.25 was allowed and predicting no change gives 0.44. That supports a large change's direction, and not its size. The other quantities are unchecked. Measured with Dy alone, in other stacks: about −0.25 V from a 1 nm cap, of which an unknown share reached the interface (Van Elshocht et al., Journal of Vacuum Science and Technology B 27, 209, 2009). No measured shift was compared for Ge.", "limits": "There is no silicon channel, gate metal or fixed charge, and the layer was put at the interface by hand. The potentials have no explicit long-range electrostatics. PET-MAD's energies favour large dipoles more than r²SCAN's do, so it probably exaggerates differences between layers. The slab's free faces can set its gap. The melt's height is fixed by an assumed volume for each oxide, which the added thickness mostly repeats.", "note": "This is one small glass. Its step scatters from glass to glass by 0.6 to 1.2 V, depending on the layer, so only the mean of many is a prediction. A state's shares are as our DFT code divides it among the atoms, and another division would give other shares.", "caution": "Some of these results are doubtful; see the notes after them.", "zero_of_the_shifts": "The blank only adds HfO₂ to HfO₂, which should shift nothing, yet its vacuum step lies 0.26 ± 0.05 V from that of the stack with no layer, for an unknown cause. So the zero of these shifts is unsure by about that much, and those from the blank were mostly more negative than the measured ones.", "threshold_shift_of_all_cells_V": {"mean": -0.312, "standard_error": 0.073, "cells": 125, "mean_from_the_stack_with_no_layer": -0.043}, "r2SCAN": {"vacuum_step_hafnia_less_silica_eV": -0.79, "slab_gap_eV": 4.13, "highest_filled_state_shares": {"O": 0.95, "Si": 0.0, "Hf": 0.05, "Dy": 0.0, "Ge": 0.0}, "lowest_empty_state_shares": {"O": 0.58, "Si": 0.01, "Hf": 0.27, "Dy": 0.03, "Ge": 0.11}, "threshold_shift_V": -0.885, "largest_force_left_eV_per_angstrom": 0.097, "dopants": {"Dy": {"effective_coordination_number": 5.34, "oxygen_bond_angstrom": 2.252, "share_of_its_oxygens_on_Si": 0.52, "share_of_its_oxygens_on_Hf": 0.52}, "Ge": {"effective_coordination_number": 3.93, "oxygen_bond_angstrom": 1.768, "share_of_its_oxygens_on_Si": 0.0, "share_of_its_oxygens_on_Hf": 0.88}}, "Si_O_Si_bridges": 42, "oxygens_on_one_Si": 12, "O_O_bonds": 0}, "structure_from_the_learned_potentials": {"cell_angstrom": [10.5, 10.5, 29.0], "elements": "O O O Si O O O Si Si Si O O O O Si O O O O O O O O O O Si Si O O O Si Si O Si O O Si O O O Si Si Si O Si O O Si O O O O O O O O Si O Si O O Si Si O Si O Si Si O Si O O O Hf O O Hf O O Hf O O O Hf O O Hf Hf Hf O O Hf Hf O O O Hf Hf O O O O O O O Hf O Hf Hf Hf O O O O O O O Hf O O Hf O O Hf O Hf O O O Hf Hf O Hf O O O O O O O O Hf Hf O O Dy O Dy Ge O O Ge O O O O Dy Dy O O O O Dy Dy O", "tags": "100111011010110110000010100110101110001000001010011100100010110000110111221221111112122221112211212222122111121212221111221121111111212112222121111111111111111111111", "positions_angstrom": [[8.588, 10.22, 12.172], [8.244, 7.063, 5.075], [1.873, 1.411, 6.894], [3.846, 2.383, 11.878], [0.545, 4.784, 12.564], [2.532, 6.241, 10.01], [1.326, 9.439, 7.163], [7.287, 5.548, 11.037], [9.892, 2.714, 9.49], [7.905, 9.722, 8.37], [8.272, 1.58, 14.229], [9.821, 8.393, 6.353], [8.6, 6.115, 11.844], [3.901, 0.907, 11.229], [4.308, 3.884, 6.283], [10.378, 1.564, 12.964], [6.124, 2.823, 9.342], [9.495, 9.501, 8.7], [7.973, 9.884, 5.16], [5.726, 4.216, 5.56], [7.394, 2.097, 5.427], [3.8, 10.243, 7.388], [2.301, 2.578, 12.495], [7.485, 3.846, 7.476], [7.415, 5.711, 9.414], [7.238, 3.66, 5.864], [0.405, 1.994, 6.643], [0.596, 2.42, 10.51], [7.263, 3.883, 11.438], [1.698, 5.361, 7.63], [5.379, 9.271, 13.808], [2.68, 9.256, 8.011], [4.095, 3.54, 10.717], [2.903, 10.092, 11.037], [8.569, 1.964, 10.057], [7.784, 0.582, 7.49], [1.443, 4.853, 6.1], [3.001, 4.612, 5.589], [4.787, 2.588, 13.187], [8.394, 4.509, 5.085], [8.338, 4.94, 8.334], [3.43, 1.327, 7.284], [1.965, 6.646, 8.569], [0.536, 7.417, 8.626], [7.143, 10.289, 11.402], [4.382, 4.26, 7.887], [9.467, 4.259, 9.314], [0.031, 8.687, 7.756], [7.431, 8.528, 7.332], [2.472, 9.816, 9.502], [3.488, 8.792, 11.683], [4.315, 10.443, 14.003], [0.649, 3.451, 6.007], [0.347, 5.81, 5.296], [7.163, 9.821, 9.838], [4.195, 2.248, 6.196], [9.213, 5.822, 5.611], [9.158, 5.789, 7.238], [7.145, 2.524, 10.52], [9.852, 1.128, 5.763], [10.039, 6.87, 13.758], [1.035, 1.674, 11.879], [8.248, 0.815, 5.936], [3.086, 7.684, 7.95], [8.273, 8.459, 5.916], [10.147, 2.132, 8.039], [9.665, 5.478, 12.994], [4.565, 3.237, 9.16], [3.798, 1.894, 8.756], [9.262, 0.521, 13.511], [1.513, 0.162, 11.678], [6.261, 9.312, 12.358], [8.931, 1.061, 21.649], [5.008, 9.898, 22.35], [0.161, 2.363, 17.64], [3.734, 2.755, 23.548], [5.207, 6.219, 22.037], [0.129, 2.616, 20.067], [9.287, 7.993, 21.16], [10.446, 4.407, 18.89], [6.636, 9.432, 14.902], [8.291, 7.125, 15.629], [8.551, 0.98, 17.087], [2.627, 7.781, 23.294], [9.62, 5.041, 17.087], [0.839, 4.431, 21.854], [5.101, 2.685, 22.007], [7.561, 1.019, 23.186], [0.17, 6.428, 21.837], [6.023, 1.547, 15.687], [3.399, 5.574, 13.503], [6.884, 10.47, 16.727], [2.387, 4.434, 23.157], [3.188, 9.736, 23.742], [8.584, 3.881, 21.362], [7.124, 6.745, 21.054], [10.269, 2.63, 22.114], [7.434, 4.945, 19.929], [5.807, 8.167, 22.839], [6.656, 6.006, 23.535], [3.594, 4.338, 21.512], [6.122, 4.404, 21.63], [1.363, 6.237, 20.109], [8.521, 9.54, 23.148], [0.933, 8.376, 22.384], [8.764, 7.996, 19.116], [2.509, 0.807, 16.056], [9.323, 1.502, 18.941], [3.056, 5.602, 19.483], [7.782, 7.64, 22.709], [3.255, 3.382, 15.269], [8.93, 2.688, 23.667], [9.535, 10.049, 19.616], [1.256, 2.764, 23.72], [1.358, 6.19, 23.598], [0.911, 0.772, 22.179], [5.137, 9.336, 20.109], [7.354, 5.749, 16.627], [7.134, 4.013, 15.723], [5.003, 6.194, 19.918], [10.019, 9.869, 21.586], [3.661, 7.808, 21.636], [7.34, 6.532, 18.532], [4.348, 0.422, 19.346], [5.945, 0.076, 23.925], [2.007, 2.752, 16.825], [3.482, 6.974, 18.09], [2.025, 4.252, 18.296], [4.035, 2.241, 17.402], [5.383, 7.684, 18.499], [1.891, 4.436, 14.03], [10.174, 7.877, 17.922], [7.693, 4.332, 23.033], [2.182, 8.489, 16.117], [6.224, 0.957, 21.621], [9.362, 5.81, 19.866], [7.17, 8.973, 18.11], [6.455, 2.771, 23.516], [9.086, 6.064, 23.045], [3.611, 0.959, 21.672], [3.812, 6.047, 23.556], [4.22, 1.613, 15.068], [2.487, 1.155, 23.318], [6.145, 4.313, 18.307], [0.772, 3.15, 15.276], [3.844, 6.696, 11.693], [6.647, 1.35, 11.538], [0.092, 7.108, 15.995], [5.47, 2.748, 18.285], [8.49, 3.378, 18.843], [4.728, 2.462, 19.891], [2.801, 9.815, 17.027], [8.798, 4.409, 13.842], [4.784, 7.804, 13.931], [9.61, 9.751, 14.42], [5.963, 6.198, 11.558], [8.271, 8.186, 13.733], [9.225, 2.998, 15.942], [4.613, 9.628, 17.394], [5.605, 6.743, 16.634], [1.691, 5.753, 15.516], [2.51, 10.452, 18.652], [3.648, 6.822, 15.522], [6.928, 3.186, 13.748], [6.205, 1.116, 18.395]]}, "structure_after_r2SCAN": {"cell_angstrom": [10.5, 10.5, 29.0], "elements": "O O O Si O O O Si Si Si O O O O Si O O O O O O O O O O Si Si O O O Si Si O Si O O Si O O O Si Si Si O Si O O Si O O O O O O O O Si O Si O O Si Si O Si O Si Si O Si O O O Hf O O Hf O O Hf O O O Hf O O Hf Hf Hf O O Hf Hf O O O Hf Hf O O O O O O O Hf O Hf Hf Hf O O O O O O O Hf O O Hf O O Hf O Hf O O O Hf Hf O Hf O O O O O O O O Hf Hf O O Dy O Dy Ge O O Ge O O O O Dy Dy O O O O Dy Dy O", "tags": "100111011010110110000010100110101110001000001010011100100010110000110111221221111112122221112211212222122111121212221111221121111111212112222121111111111111111111111", "positions_angstrom": [[8.382, 10.229, 12.149], [8.244, 7.063, 5.075], [1.873, 1.411, 6.894], [3.629, 2.406, 11.836], [0.256, 4.794, 12.514], [2.487, 6.206, 10.004], [1.326, 9.439, 7.163], [7.128, 5.546, 10.973], [9.817, 2.696, 9.479], [7.905, 9.722, 8.37], [8.015, 1.613, 14.15], [9.821, 8.393, 6.353], [8.381, 6.178, 11.802], [3.717, 0.933, 11.199], [4.308, 3.884, 6.283], [10.192, 1.499, 12.968], [6.06, 2.878, 9.32], [9.495, 9.501, 8.7], [7.973, 9.884, 5.16], [5.726, 4.216, 5.56], [7.394, 2.097, 5.427], [3.8, 10.243, 7.388], [2.095, 2.552, 12.486], [7.485, 3.846, 7.476], [7.361, 5.712, 9.367], [7.238, 3.66, 5.864], [0.405, 1.994, 6.643], [0.481, 2.362, 10.52], [7.156, 3.894, 11.405], [1.698, 5.361, 7.63], [5.091, 9.289, 13.682], [2.68, 9.256, 8.011], [3.952, 3.55, 10.693], [2.755, 10.099, 11.022], [8.47, 1.966, 10.023], [7.784, 0.582, 7.49], [1.443, 4.853, 6.1], [3.001, 4.612, 5.589], [4.536, 2.629, 13.152], [8.394, 4.509, 5.085], [8.338, 4.94, 8.334], [3.43, 1.327, 7.284], [1.965, 6.646, 8.569], [0.536, 7.417, 8.626], [6.964, 10.302, 11.348], [4.382, 4.26, 7.887], [9.436, 4.254, 9.328], [0.031, 8.687, 7.756], [7.431, 8.528, 7.332], [2.388, 9.845, 9.472], [3.36, 8.801, 11.643], [4.014, 10.449, 13.896], [0.649, 3.451, 6.007], [0.347, 5.81, 5.296], [7.095, 9.818, 9.796], [4.195, 2.248, 6.196], [9.213, 5.822, 5.611], [9.158, 5.789, 7.238], [7.057, 2.536, 10.495], [9.852, 1.128, 5.763], [9.759, 6.902, 13.728], [0.854, 1.606, 11.894], [8.248, 0.815, 5.936], [3.086, 7.684, 7.95], [8.273, 8.459, 5.916], [10.147, 2.132, 8.039], [9.396, 5.509, 12.966], [4.501, 3.259, 9.165], [3.798, 1.894, 8.756], [9.018, 0.519, 13.51], [1.351, 0.104, 11.675], [6.027, 9.336, 12.253], [8.335, 1.073, 21.511], [4.411, 9.909, 22.212], [-0.286, 2.374, 17.552], [3.138, 2.767, 23.409], [4.61, 6.23, 21.899], [-0.404, 2.636, 19.952], [8.695, 8.011, 21.031], [9.992, 4.456, 18.828], [6.328, 9.472, 14.784], [7.892, 7.148, 15.514], [8.14, 1.0, 16.951], [2.031, 7.792, 23.155], [9.213, 5.097, 17.012], [0.243, 4.443, 21.716], [4.504, 2.696, 21.869], [6.965, 1.03, 23.047], [-0.427, 6.439, 21.699], [5.651, 1.582, 15.599], [3.108, 5.589, 13.488], [6.493, 10.498, 16.614], [1.791, 4.446, 23.018], [2.592, 9.747, 23.604], [7.992, 3.872, 21.224], [6.546, 6.738, 20.928], [9.672, 2.641, 21.976], [6.887, 4.956, 19.8], [5.21, 8.178, 22.7], [6.059, 6.017, 23.396], [2.997, 4.35, 21.373], [5.525, 4.415, 21.492], [0.775, 6.146, 19.903], [7.925, 9.551, 23.009], [0.336, 8.387, 22.246], [8.257, 8.027, 18.984], [2.068, 0.804, 15.832], [8.805, 1.542, 18.814], [2.534, 5.624, 19.318], [7.186, 7.651, 22.57], [2.877, 3.374, 15.233], [8.334, 2.7, 23.528], [8.987, 10.074, 19.483], [0.66, 2.776, 23.581], [0.761, 6.201, 23.46], [0.315, 0.784, 22.04], [4.568, 9.338, 19.935], [6.913, 5.812, 16.506], [6.735, 4.072, 15.611], [4.463, 6.212, 19.779], [9.422, 9.88, 21.447], [3.064, 7.82, 21.497], [6.847, 6.54, 18.418], [3.812, 0.443, 19.162], [5.348, 0.087, 23.786], [1.56, 2.697, 16.744], [2.987, 6.99, 17.926], [1.582, 4.224, 18.178], [3.601, 2.12, 17.299], [4.882, 7.704, 18.392], [1.58, 4.451, 13.999], [9.703, 7.907, 17.849], [7.097, 4.343, 22.894], [1.704, 8.496, 15.955], [5.628, 0.968, 21.482], [8.816, 5.812, 19.788], [6.668, 8.983, 17.985], [5.858, 2.782, 23.377], [8.489, 6.076, 22.906], [3.014, 0.97, 21.533], [3.216, 6.058, 23.418], [3.849, 1.626, 14.972], [1.89, 1.166, 23.18], [5.608, 4.322, 18.173], [0.382, 3.203, 15.21], [3.701, 6.7, 11.722], [6.484, 1.369, 11.473], [-0.286, 7.112, 15.946], [5.017, 2.724, 18.171], [7.989, 3.416, 18.671], [4.207, 2.464, 19.747], [2.313, 9.841, 16.84], [8.506, 4.464, 13.819], [4.54, 7.801, 13.821], [9.301, 9.737, 14.421], [5.768, 6.142, 11.463], [7.978, 8.205, 13.646], [8.833, 3.081, 15.892], [4.107, 9.653, 17.232], [5.16, 6.782, 16.519], [1.335, 5.772, 15.441], [1.968, 10.512, 18.443], [3.251, 6.902, 15.409], [6.649, 3.195, 13.67], [5.78, 1.109, 18.304]]}, "notes_on_the_results": {"known_limit": "Where our DFT code holds a lanthanide's 4f shell in the core, it uses pslibrary's PAW files with an added f projector. That projector was set by agreement with VASP, so a repeat in VASP isn't wholly independent. "}, "run_times": ["melt and quench of 2 cells with the learned potential PET-MAD, 64 runs (165 atoms): 2,456 to 5,057 s each on 4 vCPUs (AMD EPYC, Intel Xeon).", "r²SCAN relaxation in our DFT code, 128 runs (165 atoms): 150 to 1,393 s each on 16 vCPUs (AMD EPYC, Intel Xeon).", "HSE06 single point in our DFT code, 3 runs (165 atoms): 461 to 1,679 s each on 16 vCPUs (AMD EPYC, Intel Xeon)."]}